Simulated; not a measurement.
{"material": "Ge/Si₀.₁₅₆₂₅Ge₀.₈₄₃₇₅ on Ge(001)", "family": "junctions of silicon, germanium and tin", "design": {"substrate": "Ge", "face": "001", "first": "Ge", "second": "Si0.15625Ge0.84375"}, "junction": "Ge/Si₀.₁₅₆₂₅Ge₀.₈₄₃₇₅ on Ge(001)", "substrate": "Ge", "face": "001", "method": "VASP. Each layer is strained to the substrate's lattice and relaxed in r²SCAN+rVV10. Its band edges are HSE06's, plus the shift that spin–orbit coupling gives the valence edge in r²SCAN. A superlattice of the two, relaxed in r²SCAN, lines them up. An alloy's conduction edge is the centre of its lowest unfolded valley. Its valence edge comes from the centre of its cell's three top levels, split again by the standard three-band formula, with its parents' calculated splitting under this strain and the cell's own strength of spin–orbit coupling.", "check_against_measurements": {"summary": "Against 19 measured junctions on (001), the barrier for holes missed by 0.10 eV on average, which passed narrowly. Most were measured by only one laboratory each, 17 have pure silicon as one side, and only three differ in tin, by up to 10%. The four barriers for electrons all join silicon to alloys with at most 35% germanium, so those in germanium-rich or tin alloys are unchecked, as are junctions of germanium with its tin alloys, the (110) face and the gaps.", "properties": {"barrier for holes": {"bar": "met", "least_change_taken_as_resolved": "0.2 eV"}, "barrier for electrons": {"bar": "missed, with only four measured junctions against the six needed, though those were 0.05 eV off on average", "least_change_taken_as_resolved": "0.2 eV"}}}, "limits": "The atoms are at rest and the interfaces abrupt. Each layer is taken as coherent and uniform, whether or not it could be grown so. This method's gaps are mostly too small, by up to about 0.3 eV in cubic III–V compounds, 0.5 in cubic II–VI ones and 0.9 in ZnO, so it can close a narrow gap that is really open. Against the centre of the top levels in cells of 256 atoms, in r²SCAN without spin–orbit coupling, an alloy's valence edge was mostly within 0.04 eV, but up to 0.12 too low in alloys of very unlike anions, whose highest, partly localised level lay up to 0.18 above it. The small cell also mixes the valleys, so the conduction edge can lie 0.3 eV above the cell's lowest level, and is then uncertain by about 0.1.", "definition": "A barrier is the step in energy that a carrier meets in passing from the first layer into the second, as the mean of the superlattice's two interfaces. For electrons it is the second layer's conduction edge less the first's, and for holes the first layer's valence edge less the second's.", "barriers_eV": {"HSE06": {"electrons": 0.028, "holes": 0.066}, "HSE06 with spin–orbit coupling": {"electrons": 0.028, "holes": 0.1}}, "alignment_as_calculated": "of type I, with both carriers in the first layer, though its smaller barrier is near enough to zero for the method's error to change the type", "first_layer": {"material": "Ge", "cell": "four atoms", "unstrained_a_by_Vegards_law_A": 5.65, "mean_strain_in_plane_percent": 0.0, "strain_along_growth_axis_percent": 0.0, "mean_tensile_stress_in_plane_GPa": -0.0, "mean_bond_lengths_A": {"Ge–Ge": 2.447}, "band_gap_eV": {"HSE06": 0.812, "HSE06 with spin–orbit coupling": 0.716}, "HSE06_valleys_above_conduction_edge_eV": {"L": [-0.0, -0.0, 0.0, 0.0], "Γ": [0.09], "Δ": [0.24, 0.24, 0.24], "X": [0.44, 0.44, 0.44]}, "r2SCAN_splitting_of_top_two_valence_bands_eV": 0.0, "structure_before_relaxing": {"cell_A": [[3.995, 0.0, 0.0], [0.0, 3.995, 0.0], [0.0, 0.0, 5.65]], "symbols": ["Ge", "Ge", "Ge", "Ge"], "positions_A": [[0.0, 0.0, 0.706], [1.998, 0.0, 2.119], [1.998, 1.998, 3.531], [0.0, 1.998, 4.944]]}, "structure_after_relaxing": {"cell_A": [[3.995, 0.0, 0.0], [0.0, 3.995, 0.0], [0.0, 0.0, 5.65]], "symbols": ["Ge", "Ge", "Ge", "Ge"], "positions_A": [[0.0, 0.0, 0.706], [1.998, 0.0, 2.119], [1.998, 1.998, 3.531], [0.0, 1.998, 4.944]]}}, "second_layer": {"material": "Si0.15625Ge0.84375", "cell": "one special quasirandom structure of 32 atoms", "unstrained_a_by_Vegards_law_A": 5.616, "mean_strain_in_plane_percent": 0.61, "strain_along_growth_axis_percent": -0.6, "mean_tensile_stress_in_plane_GPa": 1.0, "mean_bond_lengths_A": {"Ge–Ge": 2.449, "Si–Ge": 2.409, "Si–Si": 2.371}, "band_gap_eV": {"HSE06": 0.906, "HSE06 with spin–orbit coupling": 0.844}, "HSE06_valleys_above_conduction_edge_eV": {"L": [0.0, 0.01, 0.0, 0.01], "Δ": [0.13, 0.13, 0.0], "X": [0.24, 0.26, 0.14], "Γ": [0.35]}, "splitting_of_top_two_valence_bands_from_its_parents_under_this_strain_eV": 0.058, "small_cells_own_highest_level_above_the_valence_edge_eV": 0.003, "structure_before_relaxing": {"cell_A": [[7.99, 0.0, 0.0], [0.0, 7.99, 0.0], [0.0, 0.0, 11.168]], "symbols": ["Si", "Ge", "Ge", "Ge", "Si", "Ge", "Ge", "Ge", "Ge", "Ge", "Ge", "Ge", "Si", "Ge", "Ge", "Ge", "Ge", "Ge", "Si", "Si", "Ge", "Ge", "Ge", "Ge", "Ge", "Ge", "Ge", "Ge", "Ge", "Ge", "Ge", "Ge"], "positions_A": [[0.0, 0.0, 0.698], [1.998, 0.0, 2.094], [1.998, 1.998, 3.49], [0.0, 1.998, 4.886], [0.0, 0.0, 6.282], [1.998, 0.0, 7.678], [1.998, 1.998, 9.074], [0.0, 1.998, 10.47], [0.0, 3.995, 0.698], [1.998, 3.995, 2.094], [1.998, 5.993, 3.49], [0.0, 5.993, 4.886], [0.0, 3.995, 6.282], [1.998, 3.995, 7.678], [1.998, 5.993, 9.074], [0.0, 5.993, 10.47], [3.995, 0.0, 0.698], [5.993, 0.0, 2.094], [5.993, 1.998, 3.49], [3.995, 1.998, 4.886], [3.995, 0.0, 6.282], [5.993, 0.0, 7.678], [5.993, 1.998, 9.074], [3.995, 1.998, 10.47], [3.995, 3.995, 0.698], [5.993, 3.995, 2.094], [5.993, 5.993, 3.49], [3.995, 5.993, 4.886], [3.995, 3.995, 6.282], [5.993, 3.995, 7.678], [5.993, 5.993, 9.074], [3.995, 5.993, 10.47]]}, "structure_after_relaxing": {"cell_A": [[7.99, 0.0, 0.0], [0.0, 7.99, 0.0], [0.0, 0.0, 11.165]], "symbols": ["Si", "Ge", "Ge", "Ge", "Si", "Ge", "Ge", "Ge", "Ge", "Ge", "Ge", "Ge", "Si", "Ge", "Ge", "Ge", "Ge", "Ge", "Si", "Si", "Ge", "Ge", "Ge", "Ge", "Ge", "Ge", "Ge", "Ge", "Ge", "Ge", "Ge", "Ge"], "positions_A": [[-0.005, 0.009, 0.712], [1.97, 0.006, 2.082], [2.013, 1.993, 3.518], [-0.028, 1.998, 4.908], [-0.004, 0.005, 6.274], [1.973, 0.009, 7.64], [1.983, 1.993, 9.065], [-0.0, 1.969, 10.492], [-0.005, 3.986, 0.712], [1.997, 3.99, 2.106], [1.984, 5.998, 3.495], [-0.001, 5.993, 4.932], [-0.004, 3.99, 6.275], [1.969, 3.986, 7.647], [1.987, 5.997, 9.059], [-0.005, 6.021, 10.498], [4.0, 0.004, 0.703], [6.02, 0.032, 2.107], [5.979, 1.993, 3.517], [4.022, 1.993, 4.856], [4.001, 0.032, 6.251], [6.018, 0.004, 7.647], [6.007, 1.993, 9.065], [3.995, 1.997, 10.453], [3.999, 3.991, 0.703], [5.992, 3.963, 2.129], [6.006, 5.997, 3.495], [3.996, 5.997, 4.877], [4.0, 3.963, 6.251], [6.022, 3.991, 7.654], [6.003, 5.997, 9.059], [3.999, 5.993, 10.459]]}}, "superlattice_before_relaxing": {"cell_A": [[7.99, 0.0, 0.0], [0.0, 7.99, 0.0], [0.0, 0.0, 33.697]], "symbols": ["Ge", "Ge", "Ge", "Ge", "Ge", "Ge", "Ge", "Ge", "Ge", "Ge", "Ge", "Ge", "Ge", "Ge", "Ge", "Ge", "Ge", "Ge", "Ge", "Ge", "Ge", "Ge", "Ge", "Ge", "Ge", "Ge", "Ge", "Ge", "Ge", "Ge", "Ge", "Ge", "Ge", "Ge", "Ge", "Ge", "Ge", "Ge", "Ge", "Ge", "Ge", "Ge", "Ge", "Ge", "Ge", "Ge", "Ge", "Ge", "Si", "Ge", "Ge", "Ge", "Si", "Ge", "Ge", "Ge", "Ge", "Ge", "Ge", "Ge", "Si", "Ge", "Ge", "Ge", "Ge", "Ge", "Si", "Si", "Ge", "Ge", "Ge", "Ge", "Ge", "Ge", "Ge", "Ge", "Ge", "Ge", "Ge", "Ge", "Si", "Ge", "Ge", "Ge", "Ge", "Ge", "Ge", "Ge", "Ge", "Ge", "Si", "Si", "Ge", "Ge", "Ge", "Ge"], "positions_A": [[7.99, 7.99, 0.706], [1.998, 7.99, 2.119], [1.998, 1.998, 3.531], [7.99, 1.998, 4.944], [7.99, 7.99, 6.356], [1.998, 7.99, 7.769], [1.998, 1.998, 9.181], [7.99, 1.998, 10.594], [7.99, 7.99, 12.006], [1.998, 7.99, 13.419], [1.998, 1.998, 14.831], [7.99, 1.998, 16.244], [7.99, 3.995, 0.706], [1.998, 3.995, 2.119], [1.998, 5.993, 3.531], [7.99, 5.993, 4.944], [7.99, 3.995, 6.356], [1.998, 3.995, 7.769], [1.998, 5.993, 9.181], [7.99, 5.993, 10.594], [7.99, 3.995, 12.006], [1.998, 3.995, 13.419], [1.998, 5.993, 14.831], [7.99, 5.993, 16.244], [3.995, 7.99, 0.706], [5.993, 7.99, 2.119], [5.993, 1.998, 3.531], [3.995, 1.998, 4.944], [3.995, 7.99, 6.356], [5.993, 7.99, 7.769], [5.993, 1.998, 9.181], [3.995, 1.998, 10.594], [3.995, 7.99, 12.006], [5.993, 7.99, 13.419], [5.993, 1.998, 14.831], [3.995, 1.998, 16.244], [3.995, 3.995, 0.706], [5.993, 3.995, 2.119], [5.993, 5.993, 3.531], [3.995, 5.993, 4.944], [3.995, 3.995, 6.356], [5.993, 3.995, 7.769], [5.993, 5.993, 9.181], [3.995, 5.993, 10.594], [3.995, 3.995, 12.006], [5.993, 3.995, 13.419], [5.993, 5.993, 14.831], [3.995, 5.993, 16.244], [7.985, 0.009, 17.662], [1.97, 0.006, 19.032], [2.013, 1.993, 20.468], [7.963, 1.998, 21.858], [7.986, 0.005, 23.224], [1.973, 0.009, 24.59], [1.983, 1.993, 26.015], [7.99, 1.969, 27.442], [7.985, 3.986, 17.662], [1.997, 3.99, 19.056], [1.984, 5.998, 20.445], [7.989, 5.993, 21.882], [7.986, 3.99, 23.225], [1.969, 3.986, 24.597], [1.987, 5.997, 26.009], [7.986, 6.021, 27.448], [4.0, 0.004, 17.653], [6.02, 0.032, 19.057], [5.979, 1.993, 20.467], [4.022, 1.993, 21.806], [4.001, 0.032, 23.201], [6.018, 0.004, 24.597], [6.007, 1.993, 26.015], [3.995, 1.997, 27.403], [3.999, 3.991, 17.653], [5.992, 3.963, 19.079], [6.006, 5.997, 20.445], [3.996, 5.997, 21.827], [4.0, 3.963, 23.201], [6.022, 3.991, 24.604], [6.003, 5.997, 26.009], [3.999, 5.993, 27.409], [7.985, 0.009, 28.827], [1.97, 0.006, 30.197], [2.013, 1.993, 31.633], [7.963, 1.998, 33.023], [7.985, 3.986, 28.826], [1.997, 3.99, 30.221], [1.984, 5.998, 31.609], [7.989, 5.993, 33.047], [4.0, 0.004, 28.818], [6.02, 0.032, 30.221], [5.979, 1.993, 31.632], [4.022, 1.993, 32.971], [3.999, 3.991, 28.818], [5.992, 3.963, 30.244], [6.006, 5.997, 31.61], [3.996, 5.997, 32.992]]}, "superlattice_after_relaxing": {"cell_A": [[7.99, 0.0, 0.0], [0.0, 7.99, 0.0], [0.0, 0.0, 33.697]], "symbols": ["Ge", "Ge", "Ge", "Ge", "Ge", "Ge", "Ge", "Ge", "Ge", "Ge", "Ge", "Ge", "Ge", "Ge", "Ge", "Ge", "Ge", "Ge", "Ge", "Ge", "Ge", "Ge", "Ge", "Ge", "Ge", "Ge", "Ge", "Ge", "Ge", "Ge", "Ge", "Ge", "Ge", "Ge", "Ge", "Ge", "Ge", "Ge", "Ge", "Ge", "Ge", "Ge", "Ge", "Ge", "Ge", "Ge", "Ge", "Ge", "Si", "Ge", "Ge", "Ge", "Si", "Ge", "Ge", "Ge", "Ge", "Ge", "Ge", "Ge", "Si", "Ge", "Ge", "Ge", "Ge", "Ge", "Si", "Si", "Ge", "Ge", "Ge", "Ge", "Ge", "Ge", "Ge", "Ge", "Ge", "Ge", "Ge", "Ge", "Si", "Ge", "Ge", "Ge", "Ge", "Ge", "Ge", "Ge", "Ge", "Ge", "Si", "Si", "Ge", "Ge", "Ge", "Ge"], "positions_A": [[7.985, 7.998, 0.721], [2.004, 8.004, 2.115], [2.0, 1.999, 3.54], [7.991, 1.999, 4.949], [7.991, 7.987, 6.356], [1.997, 7.989, 7.774], [1.997, 1.999, 9.186], [7.991, 1.998, 10.599], [7.991, 7.989, 12.009], [1.996, 7.986, 13.424], [1.993, 1.992, 14.835], [7.989, 1.968, 16.254], [7.985, 3.987, 0.719], [2.007, 3.982, 2.11], [2.006, 5.992, 3.515], [7.994, 5.992, 4.931], [7.991, 3.999, 6.356], [1.996, 3.996, 7.773], [1.997, 5.992, 9.187], [7.99, 5.992, 10.597], [7.991, 3.997, 12.011], [1.99, 3.999, 13.435], [1.99, 5.998, 14.854], [7.981, 6.022, 16.281], [4.002, 8.025, 0.695], [5.987, 7.996, 2.127], [5.991, 1.999, 3.542], [3.995, 1.998, 4.954], [3.994, 7.989, 6.362], [5.993, 7.988, 7.772], [5.992, 1.999, 9.186], [3.994, 2.0, 10.602], [3.993, 7.988, 12.01], [5.992, 7.989, 13.419], [5.996, 1.992, 14.833], [3.995, 1.997, 16.237], [4.002, 3.961, 0.68], [5.984, 3.989, 2.122], [5.984, 5.992, 3.529], [3.992, 5.992, 4.946], [3.994, 3.997, 6.362], [5.993, 3.997, 7.771], [5.992, 5.992, 9.187], [3.994, 5.99, 10.6], [3.993, 3.997, 12.023], [5.999, 3.997, 13.43], [5.999, 5.998, 14.84], [4.002, 5.994, 16.25], [7.984, 0.013, 17.653], [1.967, 0.009, 19.027], [2.012, 1.993, 20.465], [7.963, 1.998, 21.855], [7.987, 0.005, 23.219], [1.973, 0.008, 24.585], [1.983, 1.993, 26.01], [7.991, 1.97, 27.441], [7.983, 3.982, 17.652], [1.994, 3.989, 19.051], [1.982, 5.999, 20.438], [7.99, 5.993, 21.877], [7.987, 3.991, 23.22], [1.969, 3.987, 24.592], [1.987, 5.997, 26.004], [7.986, 6.02, 27.447], [4.0, 0.006, 17.654], [6.022, 0.035, 19.053], [5.98, 1.993, 20.466], [4.022, 1.993, 21.802], [4.001, 0.031, 23.196], [6.02, 0.004, 24.592], [6.008, 1.993, 26.01], [3.995, 1.997, 27.394], [4.0, 3.99, 17.654], [5.994, 3.961, 19.077], [6.008, 5.998, 20.439], [3.996, 5.998, 21.819], [4.001, 3.965, 23.196], [6.024, 3.991, 24.598], [6.004, 5.997, 26.004], [4.0, 5.993, 27.4], [7.986, 0.008, 28.828], [1.976, 0.005, 30.193], [2.023, 1.991, 31.63], [7.962, 1.997, 32.993], [7.986, 3.986, 28.831], [2.005, 3.99, 30.219], [1.995, 5.999, 31.608], [7.989, 5.993, 33.02], [4.0, 0.004, 28.807], [6.014, 0.032, 30.216], [5.969, 1.991, 31.627], [4.024, 1.99, 32.985], [4.0, 3.991, 28.808], [5.985, 3.963, 30.242], [5.996, 5.998, 31.608], [3.996, 6.001, 33.01]]}, "run_times": ["r²SCAN+rVV10 relaxation of a strained layer in VASP, 2 runs (4 to 32 atoms): 76 to 1,433 s each on 16 vCPUs (Intel Xeon).", "r²SCAN and HSE06 levels of a strained layer in VASP, 2 runs (4 to 32 atoms): 237 to 3,669 s each on 16 vCPUs (AMD EPYC, Intel Xeon).", "r²SCAN levels of a strained layer, without and with spin–orbit coupling, in VASP, 2 runs (4 to 32 atoms): 44 to 1,397 s each on 16 vCPUs (AMD EPYC).", "r²SCAN relaxation of the superlattice in VASP (96 atoms): 1,678 s on 60 vCPUs (Intel Xeon)."]}